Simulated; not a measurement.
{"formula": "Mg2FeGa3", "space_group": "Cmcm", "property": "relaxed structure and formation energy", "method": {"name": "r²SCAN", "program": "dft", "known_error": "On magnetic metals in our tests, it missed measured formation enthalpies by 0.08 eV per atom and volumes by 2% on average. Its competing phases and elements may have used any of our builds. Put on one zero, their energies agreed within 0.13 meV per atom in nine of ten, but about one magnetic run in fifty ended in another state."}, "notes": ["A learned potential took the relaxation's first steps, and DFT finished it. No distortion of lower symmetry was looked for, except any that an order of spins or orbitals brings, so the crystal may be unstable against one.", "The hull is built from a list of measured and predicted phases of these elements, in the same method. Most of those were relaxed by a learned potential and then loosely by DFT, which in a few left the potential's cell as it was.", "In our tests the cohesive energies of 22 transition metals missed by 0.4 eV per atom on average, and a compound carries its elements' errors in proportion.", "The states at the Fermi level are averaged over about 0.1 eV.", "A label such as Ga1 counts that element's sites, in the structure's order.", "The formation energy is relative to hcp Mg, ferromagnetic bcc Fe and α-Ga.", "Our list of phases has no other structure of this formula, so none was compared.", "r²SCAN puts the magnetic metals Cr, Fe and Co too low in energy beside many of their compounds, so one that has been made can seem unstable, most of all where that element is among its competing phases. In our tests, the formation energies of CoSb, Co₂P, Zr₂Co, HfCo₂, FeGe, FeSi and Cr₃Si lay about 0.1 to 0.2 eV per atom above measured ones, but those of Pt's alloys with Cr or Fe (CrPt₃, FePt, FePt₃ and Fe₃Pt) lay about as far below.", "r²SCAN can give a metal moments that are too large, or that the real one lacks, and can choose the wrong order."], "structure": {"cell": {"a": 5.392, "b": 8.579, "c": 8.435}, "sites": [["Mg", "8f", 0, 0.3263, 0.0659], ["Fe", "4c", 0, 0.8412, 0.25], ["Ga", "4a", 0, 0, 0], ["Ga", "8g", 0.2356, 0.5903, 0.25]], "relaxed_in": "r²SCAN", "before_relaxation": {"source": "a calculated one, made by putting other elements into a structure from the Materials Project or the Crystallography Open Database and relaxing it with the learned potential PET-OMat", "space_group": "Cmcm", "cell": {"a": 5.333, "b": 8.58, "c": 8.492}, "sites": [["Mg", "8f", 0, 0.3295, 0.0662], ["Fe", "4c", 0, 0.8443, 0.25], ["Ga", "4a", 0, 0, 0], ["Ga", "8g", 0.2381, 0.595, 0.25]]}}, "values": {"formation_energy_eV_per_atom": -0.152, "energy_above_hull_meV_per_atom": 9, "cohesive_energy_eV_per_atom": 2.92, "band_gap_eV": 0.0, "states_at_fermi_level_per_eV_per_atom": 0.28, "unenhanced_sommerfeld_coefficient_mJ_per_K2_per_mol_of_atoms": 0.67, "density_g_per_cm3": 5.34, "volume_Å3_per_atom": 16.26, "magnetic_order": "ferromagnetic", "kind_of_order_is_decided_in_this_method": true, "net_moment_μB_per_formula_unit": 2.05, "dimensions_of_bonding": 3, "is_polar": false, "nearest_neighbours_Å": {"Fe–Ga": 2.5, "Mg–Ga": 2.85}, "neighbours": {"Mg": "9 Ga at 2.85 to 3.13 Å, 3 Fe (1 at 3.03 and 2 at 3.11 Å) and 4 Mg (1 at 3.11, 1 at 3.18 and 2 at 3.20 Å)", "Fe": "6 Ga (2 at 2.50, 2 at 2.51 and 2 at 2.57 Å) and 6 Mg (2 at 3.03 and 4 at 3.11 Å) [icosahedron]", "Ga1": "2 Fe at 2.51 Å, 4 Ga at 2.66 Å and 6 Mg (2 at 2.85 and 4 at 3.13 Å) [icosahedron]", "Ga2": "2 Fe at 2.50 and 2.57 Å, 4 Ga (1 at 2.54, 2 at 2.66 and 1 at 2.85 Å) and 6 Mg (2 at 2.92, 2 at 3.03 and 2 at 3.04 Å) [icosahedron]"}, "lowest_mixture_of_other_formulas": [{"formula": "MgGa", "space_group": "Cmcm", "share_of_atoms": 0.556, "formation_energy_eV_per_atom": -0.173, "structure_is_by_analogy": true}, {"formula": "MgFe6Ga6", "space_group": "Immm", "share_of_atoms": 0.361, "formation_energy_eV_per_atom": -0.143, "structure_is_from": "OQMD"}, {"formula": "MgGa2", "space_group": "P6_3/mmc", "share_of_atoms": 0.083, "formation_energy_eV_per_atom": -0.149, "structure_is_from": "the Materials Project"}], "energy_above_that_mixture_meV_per_atom": 9}, "notes_on_the_results": {"notes": ["The relaxed crystal is itself among the listed phases, one built by analogy with a form of Mg₂MnGa₃.", "Its electrons could fill whole bands, but these overlap the next by at least 1.58 eV."]}, "run_times": {"relaxation_and_ground_state": ["The learned potential PET-OMat, first guess at the structure, which DFT may not use (12 atoms): 6 s on 4 vCPUs (AMD EPYC).", "r²SCAN single point, 2 runs (12 atoms): 14 s (256 k-points, light settings) and 15 s (48 k-points, spin-polarised) on 4 vCPUs (AMD EPYC).", "r²SCAN single point, 12 runs (spin-polarised): from 9 s (12 atoms, 256 k-points, light settings) to 53 s (24 atoms, 240 k-points) on 16 vCPUs (AMD EPYC), summing to 4.6 min.", "r²SCAN relaxation, 3 runs (spin-polarised, 5 steps): from 15 s (12 atoms, 180 k-points) to 33 s (24 atoms, 120 k-points) on 16 vCPUs (AMD EPYC), summing to 74 s.", "r²SCAN single point with band energies (12 atoms, 500 k-points, bands at 208 k-points, spin-polarised): 29 s on 16 vCPUs (AMD EPYC).", "Together these used 1.7 vCPU-hours."]}}